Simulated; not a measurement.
{"step": "NCH2CHN* → CH2CHN* + N*", "face": "NiAl(110)", "about": "Part of a network of reactions for the thermal atomic layer deposition of NiAl on itself. The slab was cut from the crystal at rev-vdW-DF2's lattice (a = 2.881 Å), and is 6.2 Å thick, with its lowest 50% of atoms held and Al and Ni outermost. In rev-vdW-DF2 it had the lowest surface energy of 8 endings of 5 low-index faces that aren't polar, each in its smallest cell, at chemical potentials midway between those of the film's equilibria with its two neighbouring solids. In rev-vdW-DF2's tests of this slab with Cl, CO and an adatom, a finer k-mesh than the energies' moved an energy of adsorption by up to 0.02 eV (1.2%), a wider cell (where the site was the same) by 0.01 eV (1.1%), and more held layers by 0.04 eV (2.9%), where the percentages are of those energies' mean size.", "method": "Plane-wave PAW DFT in our DFT code. rev-vdW-DF2 made the structures and vibrations, from starts that learned potentials proposed, and r²SCAN+rVV10, optB88-vdW and RPBE are single points on those structures. optB88-vdW is close kin to rev-vdW-DF2, so their agreement shows little, and RPBE has no dispersion, so it binds large fragments too weakly. A star marks what is adsorbed. Each fragment is alone in its cell on a clean face, where a film that grows is crowded and rough. Energies are electronic, with no zero-point energy unless they say so. The slab is Al32Ni32, with its lowest 32 atoms held, in a cell of 0.94 nm² by 22.5 Å, with a dipole correction. Its k-mesh is 2×2 shifted for structures and 3×3 for energies, which are extrapolated from a Gaussian smearing of 0.2 eV. Each energy had a search for lower electronic states. rev-vdW-DF2's also tested for a magnet, and the other methods have spin only where it found one. Wavenumbers are with the slab held still, so by the reduced mass the stretch of a bond to one of its atoms is too low, by up to about half where that atom is much the lighter. Reactants and products are each at their lowest found, and apart, from runs that aren't among those timed here. Atoms count as bonded within 1.22 times the sum of their covalent radii plus 0.1 Å, and hollows of different stacking aren't told apart.", "search": "The learned potential PET-MAD began 18 scans and 40 guesses with the bonds half made, and refined the lowest, which it also tried at 24 other places. Another learned potential climbed from 32 copies of the lowest tops. DFT tried 3 of the lowest paths, and a lower one may exist. Moves between sites and conformers are taken to be faster than the step. One calculator jumped between all these structures, which is the likely cause of any warning on its trajectory's energy.", "known_errors": ["Against 15 barriers of small molecules on Ru, Rh, Ir and NiAl, derived from measurements (three are those of functionals that match molecular beams, one of them RPBE), the mean absolute error was 0.41 eV (46% of the mean size) in rev-vdW-DF2, 0.50 (55%) in r²SCAN+rVV10, 0.35 (39%) in optB88-vdW and 0.16 (18%) in RPBE. On average rev-vdW-DF2 put the 7 from the gas 0.56 eV (77%) too low, the 5 splittings on the surface 0.29 eV (31%) too low and the 3 recombinations 0.28 eV (22%) too high. In rev-vdW-DF2, 29 differences between them of over 0.2 eV (0.87 on average) were 58% off, and 86% had the right sign. So rev-vdW-DF2 missed our pass mark (0.2 eV and 25%, with differences under 50% off and 85% right in sign). RPBE met it. Trends between faces are barely tested. No measured case had a halogen, a precursor or a large ligand, or was on Mo or a silicide.", "A random 162 steps were searched again on PET-MAD alone, about three times as hard and from another seed. In rev-vdW-DF2 its top was over 0.1 eV lower (about 14% of a typical barrier) in 24, and that much higher in 11. Only 10 of the lower ones were converged saddles that lead to the products, and those were at most 0.5 eV lower.", "As a test of the program alone, VASP made r²SCAN+rVV10 single points on the same structures for 1099 steps of smaller fragments without spin. Its barriers differed from our DFT code's by a mean 0.004 eV (0.6% of their mean size), and by at most 0.03."], "outcome": "The top is a saddle that was converged on DFT's forces, with a negative curvature along its mode. DFT relaxations from its two sides gave the structures before and after it. Those could stop at 0.05 eV/Å, so either may be a shelf and no true minimum.", "top_above_the_reactants_eV": {"rev-vdW-DF2": 1.41, "r²SCAN+rVV10": 1.47, "optB88-vdW": 1.37, "RPBE": 1.34, "range": "0.13 eV, 9% of their mean size (0.10 eV without RPBE)"}, "reaction_energy_eV": {"rev-vdW-DF2": 0.2, "r²SCAN+rVV10": 0.11, "optB88-vdW": 0.2, "RPBE": 0.29, "range": "0.18 eV, 90% of their mean size (0.09 eV without RPBE)", "signs": "agree"}, "rates": {"about": "By transition-state theory, at kT/h over the highest in free energy of the top and the two sides, with no tunnelling, diffusion or count of equivalent paths. Where two fragments meet, a constant is per site, and is to be multiplied by both coverages. The adsorbate's atoms vibrate harmonically on a rigid slab, with imaginary modes and those under 50 cm⁻¹ raised to that, which understates the entropy of what is loosely bound.", "°C": [200, 300, 400], "forward": {"rev-vdW-DF2_zero_point_change_to_the_top_eV": -0.08, "rev-vdW-DF2_prefactor_over_the_top_at_300_°C_per_s": "2.7e+13", "log10_rate_constant_per_s": {"rev-vdW-DF2": [-0.8, 1.8, 3.6], "r²SCAN+rVV10": [-1.4, 1.2, 3.1], "optB88-vdW": [-0.4, 2.1, 3.9], "RPBE": [0.0, 2.4, 4.1], "range": [1.4, 1.2, 1.0], "range_without_RPBE": [1.0, 0.9, 0.8]}}, "backward": {"rev-vdW-DF2_zero_point_change_to_the_top_eV": -0.01, "rev-vdW-DF2_prefactor_over_the_top_at_300_°C_per_s": "1.0e+13", "log10_rate_constant_per_s": {"rev-vdW-DF2": [0.1, 2.4, 4.0], "r²SCAN+rVV10": [-1.4, 1.1, 2.9], "optB88-vdW": [0.5, 2.7, 4.3], "RPBE": [1.9, 3.8, 5.2], "range": [3.3, 2.7, 2.3], "range_without_RPBE": [1.9, 1.6, 1.4]}}}, "in_rev-vdW-DF2": {"apart": {"NCH2CHN*": "N to 2 Al and 1 Ni (×2); C to 1 Ni", "CH2CHN*": "C to 1 Al; C to 1 Ni; N to 1 Al and 2 Ni", "N*": "N to 3 Al and 2 Ni"}, "along_the_path": {"before": {"eV_against_the_top_on_the_structures_mesh": -1.14, "parting_C4–N7_Å": 1.47, "bonded": "N to 1 Al and 2 Ni; C to 1 Ni; N to 2 Al and 1 Ni"}, "top": {"eV_against_the_top_on_the_structures_mesh": 0.0, "parting_C4–N7_Å": 2.24, "bonded": "N to 1 Al and 2 Ni; N to 2 Al and 1 Ni"}, "after": {"eV_against_the_top_on_the_structures_mesh": -0.99, "parting_C4–N7_Å": 3.14, "bonded": "N to 1 Al and 2 Ni; C to 1 Al; N to 2 Al and 3 Ni"}}, "at_the_top": {"bonds_to_the_slab_Å": {"N1–Al(s)": [1.87], "N1–Ni(s)": [1.96, 2.08], "N7–Al(s)": [1.83, 1.85], "N7–Ni(s)": [2.02]}, "own_bonds_Å": {"N1–C2": 1.36, "C2–H3": 1.1, "C2–C4": 1.4, "C4–H5": 1.09, "C4–H6": 1.09}, "bader_charge_e": -2.59, "bader_charges_e": {"N1": -1.47, "C2": 0.43, "H3": 0.03, "C4": 0.0, "H5": 0.03, "H6": 0.06, "N7": -1.68}, "work_function_eV": {"clean": 4.89, "with_it": 4.48}, "d_band_centre_of_the_bonded_atoms_when_clean_eV": -1.53, "largest_move_of_a_slab_atom_Å": 0.19, "wavenumbers_cm-1": "303i 129 175 284 299 334 356 398 602 661 708 840 886 979 1161 1250 1375 1443 2982 3037 3144", "structure_Å": "N1 0.00 0.00 1.09; C2 0.00 0.88 2.13; H3 0.98 1.12 2.58; C4 -1.13 1.53 2.63; H5 -2.12 1.09 2.51; H6 -1.01 2.25 3.44; N7 -1.53 2.86 0.87; Al(s) 1.33 -0.84 0.08; Ni(s) 0.47 1.64 -0.10; Ni(s) -1.37 -0.78 -0.07; Al(s) -0.34 4.04 0.10; Al(s) -2.27 1.47 -0.06; Ni(s) -2.94 3.92 -0.12"}}, "run_times": ["a search for a fragment's poses with the learned potential PET-MAD (71 atoms): 352 s on 16 vCPUs (AMD EPYC).", "a search for a step's saddles with the learned potential PET-MAD (71 atoms): 593 s on 16 vCPUs (AMD EPYC).", "rev-vdW-DF2 search for a saddle and its ends in our DFT code, with the learned potential PET-MAD choosing the steps (71 atoms): 480 s on 16 vCPUs (AMD EPYC).", "rev-vdW-DF2 relaxation of a slab in our DFT code (64 atoms): 23 s on 16 vCPUs (AMD EPYC).", "rev-vdW-DF2 single point on a slab in our DFT code, with a search for lower electronic states, 3 runs (64 to 71 atoms): 11 to 148 s each on 16 vCPUs (AMD EPYC).", "r²SCAN+rVV10 single point on a slab in our DFT code, with a search for lower electronic states, 2 runs (64 to 71 atoms): 71 to 83 s each on 16 vCPUs (AMD EPYC).", "optB88-vdW single point on a slab in our DFT code, with a search for lower electronic states, 2 runs (64 to 71 atoms): 18 to 28 s each on 16 vCPUs (AMD EPYC).", "RPBE single point on a slab in our DFT code, with a search for lower electronic states, 2 runs (64 to 71 atoms): 17 to 41 s each on 16 vCPUs (AMD EPYC, Intel Xeon).", "searches for saddles and their ends with a learned potential, and not DFT (71 atoms): 17 s on one shared H100.", "rev-vdW-DF2 force constants of an adsorbate by finite differences in our DFT code, 2 runs (71 atoms): 241 to 885 s each on 16 vCPUs (Intel Xeon)."]}